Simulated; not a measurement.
{"conductor": "Ir (fcc)", "boundary": "Σ11 (77-1)/(-5-57)[1-10] asymmetric tilt boundary", "disorientation_deg": 50.5, "series": ["The resistance of grain boundaries in Ir (fcc): the misorientation of the (113) twin, on other planes through [1-10]", "The resistance of the Σ11 (77-1)/(-5-57)[1-10] asymmetric tilt boundary in cubic conductors"], "method": "Landauer transmission at zero bias between two semi-infinite perfect crystals, from plane-wave PAW DFT in our DFT code, in r²SCAN, PBEsol, LAK (the meta-GGA of Lebeda, Aschebrock and Kümmel) and PBEsol+SOC (with spin–orbit coupling), all on one structure. The junction's potential comes from a slab of 142 atoms, with about 15 Å or more of each crystal, k-points that span 38 Å or more, a Gaussian smearing of 0.1 eV and no search for lower electronic states. The program then solved that slab again with Fermi–Dirac occupations at 300 K, on k-points that it chose for an error of 1% in the resistance (406 inequivalent ones in r²SCAN, where the table of runs counts the first run's). Each crystal's potential comes from a bulk run of its own. The plane waves fade out smoothly around 570 eV in r²SCAN, 330 eV in PBEsol, 570 eV in LAK and 330 eV in PBEsol+SOC. The conductance per area, G, is averaged over the electrons' energies at 300 K, with the atoms at rest, and is summed over 323 inequivalent k-points in r²SCAN, which the program refined. With G₁ and G₂ the perfect crystals' ballistic conductances, the specific resistance is 1/G − (1/G₁ + 1/G₂)/2, a formula that takes the arriving electrons' directions to be randomised. 1 fΩ m² is 10⁻¹⁵ Ω m².", "structure_found_by": "The clean boundary is flat, ordered and at 0 K. 3,422 trials on interatomic potentials, ranked by the learned potential PET-MAD, proposed its forms. r²SCAN relaxed the best in a periodic bicrystal, whose boundaries are about 12 Å apart, and this is the lowest that ended soundly, or the simplest that ties with it. It was then set between two perfect crystals at r²SCAN's lattice, which were held at the offset of that bicrystal's grains, and r²SCAN relaxed the 25 Å between them again, in a slab with about 7 Å or more of each.", "tests": "On 15 ordered grain boundaries in 11 conductors, 25 Å of each crystal in the slab changed the resistance by at most 0.5%. Relaxing a region about 10 Å thicker around each of those boundaries changed its resistance by at most 2%. As a second code, SIESTA with TBtrans repeated 200 of our smaller ordered boundaries in PBEsol, on the same structures and by the same formula. Of those, 95 had a guest, and 183 were drawn at random. It gave no result on 2 more. Our DFT code's whole resistance differed from SIESTA's by a median 1.3%, and by at most 20%.", "lab_check": "This method missed its lab check. As a share of what measured polycrystals show for each boundary crossed, which is itself uncertain by up to twofold, the median resistance of clean coincidence boundaries was about 90% in Al, 20% in Cu and 20% in Ni. Against less certain measurements it was about 50% in Au and 80% in Mo. Aluminium's coherent twin resisted 9 times as much as in its one measurement, in each of two programs. Earlier studies by this method missed too, as real boundaries in bulk metals resisted more than the calculated ones.", "doubts": ["Some of these results are doubtful; see the notes after them."], "results": {"r²SCAN": {"specific_resistance_fOhm_m2": 0.556, "conductance_per_fOhm_m2": 0.9378, "perfect_crystal's_ballistic_conductance_per_fOhm_m2": {"lower grain": 2.0, "upper grain": 1.92}, "percent_of_channels_reflected": {"lower grain": 53.2, "upper grain": 51.2}, "percent_that_must_reflect_for_want_of_a_channel_at_the_same_wavevector_of_this_cell": {"lower grain": 8.0, "upper grain": 4.0}, "program's_estimate_of_the_k_sum's_error_in_the_conductance_percent": 0.8}, "PBEsol": {"specific_resistance_fOhm_m2": 0.543, "conductance_per_fOhm_m2": 0.9538, "perfect_crystal's_ballistic_conductance_per_fOhm_m2": {"lower grain": 2.02, "upper grain": 1.94}, "percent_of_channels_reflected": {"lower grain": 52.8, "upper grain": 50.9}, "percent_that_must_reflect_for_want_of_a_channel_at_the_same_wavevector_of_this_cell": {"lower grain": 8.0, "upper grain": 4.0}, "program's_estimate_of_the_k_sum's_error_in_the_conductance_percent": 0.8}, "LAK": {"specific_resistance_fOhm_m2": 0.584, "conductance_per_fOhm_m2": 0.9069, "perfect_crystal's_ballistic_conductance_per_fOhm_m2": {"lower grain": 1.97, "upper grain": 1.89}, "percent_of_channels_reflected": {"lower grain": 54.0, "upper grain": 52.0}, "percent_that_must_reflect_for_want_of_a_channel_at_the_same_wavevector_of_this_cell": {"lower grain": 8.0, "upper grain": 4.0}, "program's_estimate_of_the_k_sum's_error_in_the_conductance_percent": 0.7}, "PBEsol+SOC": {"specific_resistance_fOhm_m2": 0.581, "conductance_per_fOhm_m2": 0.8995, "perfect_crystal's_ballistic_conductance_per_fOhm_m2": {"lower grain": 1.92, "upper grain": 1.85}, "percent_of_channels_reflected": {"lower grain": 53.2, "upper grain": 51.3}, "percent_that_must_reflect_for_want_of_a_channel_at_the_same_wavevector_of_this_cell": {"lower grain": 8.0, "upper grain": 4.0}, "program's_estimate_of_the_k_sum's_error_in_the_conductance_percent": 0.9}}, "range_across_methods_as_percent_of_their_mean": 7.2, "resistivity_that_one_such_boundary_across_a_line_every_10_nm_would_add_uOhm_cm": {"r²SCAN": 5.56, "PBEsol": 5.43, "LAK": 5.84, "PBEsol+SOC": 5.81}, "copper_calculated_likewise": {"boundary": "Σ11 (77-1)/(-5-57)[1-10] asymmetric tilt boundary", "specific_resistance_fOhm_m2": {"r²SCAN": 0.187, "PBEsol": 0.185, "LAK": 0.192}, "this_boundary's_over_that": {"r²SCAN": 3.0, "PBEsol": 2.9, "LAK": 3.0}}, "the_boundary": {"about": "In r²SCAN, for the clean boundary in the periodic bicrystal. A bond joins atoms within 3.28 Å. An atom is disturbed if its neighbours lie, as a root mean square, over a tenth of the shortest bond from their places in either grain.", "lattice_constants_A": [3.845, 3.845, 3.845], "energy_J_m2": 1.55, "excess_volume_A3_per_A2": 0.28, "repeat's_area_A2": 36.8, "the_boundary's_plane_is": "no mirror or glide plane", "disturbed_atoms_per_nm2": 29.9, "net_bonds_missing_per_nm2": 13.6, "shortest_distances_A": {"bicrystal": {"Ir–Ir": 2.45}, "bulk": {"Ir–Ir": 2.72}}}, "its_electrons": {"method": "r²SCAN", "percent_reflected_at_0.15_eV_below_the_Fermi_level_at_it_and_0.15_eV_above": [52, 52, 52], "least_and_most_Bader_charge_e": {"between_the_crystals": {"Ir": [-0.05, 0.02]}, "in_the_lower_crystal": {"Ir": 0.0}}}, "structure": {"repeat_in_the_plane_A": [[2.7188, 0.0, 0.0], [-1.3594, 13.5259, 0.0]], "lower_crystal": {"fills_the_heights_below_A": -0.435, "vectors_A": [[-2.7188, 0.0, 0.0], [1.3594, -13.5259, 0.0], [0.0, 3.8255, 0.3864]], "atoms_A": [["Ir", 2.039, 6.763, 5.941]]}, "atoms_between_A": [["Ir", 0.68, 13.189, -0.244], ["Ir", 2.039, 3.483, 0.144], ["Ir", -0.68, 7.311, 0.524], ["Ir", -0.68, 11.137, 0.916], ["Ir", 0.68, 1.432, 1.308], ["Ir", 0.68, 5.259, 1.688], ["Ir", 0.68, 9.094, 2.074], ["Ir", 0.68, 12.913, 2.464], ["Ir", 2.039, 3.215, 2.848], ["Ir", -0.68, 7.04, 3.218], ["Ir", -0.68, 10.872, 3.64], ["Ir", 0.68, 1.167, 4.012], ["Ir", 0.68, 4.985, 4.409], ["Ir", 0.68, 8.82, 4.769], ["Ir", 0.68, 12.647, 5.189], ["Ir", 2.039, 2.937, 5.568], ["Ir", -0.68, 6.775, 5.901], ["Ir", -0.68, 10.604, 6.347], ["Ir", 0.68, 0.899, 6.703], ["Ir", 0.68, 4.726, 7.1], ["Ir", 0.68, 8.555, 7.455], ["Ir", 0.68, 12.398, 7.903], ["Ir", 2.039, 2.647, 8.286], ["Ir", 2.039, 6.534, 8.587], ["Ir", -0.68, 10.323, 9.03], ["Ir", 0.68, 0.616, 9.446], ["Ir", 0.68, 4.444, 9.788], ["Ir", 0.68, 8.353, 10.19], ["Ir", 0.68, 11.989, 10.636], ["Ir", 2.039, 2.459, 11.025], ["Ir", 2.039, 6.284, 11.139], ["Ir", 0.68, 0.281, 12.016], ["Ir", -0.68, 10.157, 12.135], ["Ir", 0.68, 7.834, 12.832], ["Ir", 0.68, 3.105, 13.338], ["Ir", 2.039, 5.337, 13.38], ["Ir", 2.039, 0.884, 14.116], ["Ir", -0.68, 12.071, 14.201], ["Ir", 0.68, 9.816, 14.599], ["Ir", -0.68, 7.448, 15.126], ["Ir", 0.68, 5.132, 15.605], ["Ir", 2.039, 2.817, 15.872], ["Ir", 0.68, 0.472, 16.341], ["Ir", 0.68, 11.69, 16.596], ["Ir", -0.68, 9.383, 16.961], ["Ir", 0.68, 7.05, 17.439], ["Ir", 2.039, 4.718, 17.878], ["Ir", 0.68, 2.412, 18.207], ["Ir", 2.039, 0.079, 18.621], ["Ir", -0.68, 11.289, 18.925], ["Ir", 0.68, 8.973, 19.316], ["Ir", 2.039, 6.661, 19.765], ["Ir", 0.68, 4.33, 20.162], ["Ir", 2.039, 2.004, 20.52], ["Ir", -0.68, 13.203, 20.92], ["Ir", 0.68, 10.893, 21.272], ["Ir", -0.68, 8.579, 21.66], ["Ir", 0.68, 6.245, 22.072], ["Ir", 2.039, 3.918, 22.465], ["Ir", 0.68, 1.597, 22.839], ["Ir", 0.68, 12.8, 23.23], ["Ir", -0.68, 10.478, 23.605], ["Ir", 0.68, 8.16, 23.989], ["Ir", 2.039, 5.841, 24.385]], "upper_crystal": {"fills_the_heights_above_A": 24.579, "vectors_A": [[2.7188, 0.0, 0.0], [1.3594, 13.5259, 0.0], [-1.3594, -2.3226, 0.3864]], "atoms_A": [["Ir", 0.68, 2.42, 18.203]]}}, "notes_on_the_results": {"doubts": ["In PBEsol+SOC: the program didn't reach its target for the k-points.", "In the transmission's longer slab r²SCAN leaves a force of 0.10 eV/Å on a relaxed atom."]}, "run_times": ["r²SCAN relaxation between two leads, in our DFT code (100 atoms): 18 s on one H200.", "r²SCAN transmission in our DFT code (142 atoms): 5,631 s on one H200.", "PBEsol transmission in our DFT code (142 atoms): 655 s on one H200.", "LAK transmission in our DFT code (142 atoms): 5,717 s on one H200.", "PBEsol+SOC transmission in our DFT code (142 atoms): 3,471 s on one H100."]}